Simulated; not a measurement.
{"formula": "HfTi2Pt4Sb4", "space_group": "I-42m", "property": "large polarons", "method": {"name": "r²SCAN, by Fröhlich's model and Feynman's solution of it, from the band masses, the Born charges and the vibrations at Γ", "program": "dft", "known_error": "In our tests on six simple semiconductors and halides, the electrons' coupling lay within 20% of the value that follows from measurements in five (listed by Devreese, arXiv:cond-mat/0004497) and was half of it in CuCl (whose measured phonon we took from memory), and holes, edges of d or f bands and compounds of Pb, Bi or Po weren't tested."}, "notes": ["Spin–orbit coupling is left out. Where an edge is made of the levels of Hf or Pt or Sb, other than s levels, it can change that carrier's mass severalfold, and the other values change with the mass.", "Masses are in electron masses, at the polar phonons' energy from each band edge, and α is the Fröhlich coupling. The model leaves out short-range forces, which can trap a carrier whatever its α.", "Here k is in the reciprocal vectors of the cell that is given.", "The remaining notes are on the crystal's structure and ground state.", "With spin–orbit coupling a gap in r²SCAN is usually too narrow, so it needn't be nearer the real one than the gap without."], "caution": "Some of these results are doubtful; see the notes after them.", "values": {"electron_frohlich_coupling": 0.227, "electron_polaron_binding_meV": 5.5, "electron_polaron_mass_m_e": 0.91, "hole_frohlich_coupling": null, "hole_polaron_binding_meV": null, "hole_polaron_mass_m_e": null, "mean_longitudinal_polar_phonon_meV": 24}, "structure": {"cell": {"a": 6.268, "c": 12.271}, "sites": [["Hf", "2a", 0, 0, 0], ["Ti", "4d", 0, 0.5, 0.25], ["Pt", "8i", 0.2362, 0.2362, 0.1336], ["Sb", "4c", 0, 0.5, 0], ["Sb", "4e", 0, 0, 0.2663]], "relaxed_in": "r²SCAN", "starting_structure": "a calculated one from the Open Quantum Materials Database"}, "ground_state": {"method": "r²SCAN", "program": "dft", "energy_above_hull_meV_per_atom": 8, "magnetic_order": "none"}, "notes_on_the_results": {"notes": ["ε∞ is 17.21 and ε₀ is 20.7, and 1/ε∞ − 1/ε₀, as a mean over directions, is 0.00974. The longitudinal polar modes that screen most lie between 17 and 31 meV.", "Electrons, at the zone-boundary point k = (0, 0, 1): the conductivity mass is 0.87, and α uses ⟨√m⟩² = 0.94. Summed over the polar modes, α is 0.23, and with a mean phonon of 24 meV the length √(ħ/2mω) is 13.0 Å. The polaron is bound by 5.5 meV, and its mass is 0.91.", "Holes, at Γ: the conductivity mass is 0.88, and α uses ⟨√m⟩² = 1.1, over 3 bands. Summed over the polar modes, α is 0.25, and with a mean phonon of 24 meV the length √(ħ/2mω) is 11.8 Å. The polaron is bound by 6.0 meV, and its mass is 0.92. By direction and band, the masses run from about 0.25 to 3.0 or more, so one mass stands for them only roughly. None of these numbers for the holes counts as a value, since in r²SCAN another valley at the zone-boundary point k = (0.5, 0.5, 0.5), or a flat stretch of the band, lies within 0.05 eV of their edge, and the model leaves that out.", "With so narrow a calculated gap, ε∞ and a light band's mass can be far off, and the polarons' values with them.", "The remaining notes are on the crystal's structure and ground state.", "Without spin–orbit coupling, a narrow gap in r²SCAN of a compound of Sb, Te, Hg or Tl can be too wide as well as too narrow."]}, "run_times": {"this_property": ["r²SCAN DFPT Γ-point phonons, permittivity and Born charges with their ground state (11 atoms, 5×5×5 k-mesh, further k-points of its own for the field's response): 85 s on 16 vCPUs (AMD EPYC).", "r²SCAN single point with band energies, 4 runs (11 atoms, 36 k-points): from 14 s (bands at 13 k-points) to 38 s (bands at 49 k-points) on 4 vCPUs (AMD EPYC), summing to 1.7 min.", "Together these used 30 vCPU-minutes."]}}